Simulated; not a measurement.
{"formula": "Na4Co7O14", "space_group": "P-6", "property": "relaxed structure and formation energy", "method": {"name": "r²SCAN+U (U = 2.3 eV on Co)", "program": "dft", "known_error": "On oxides and halides with a U in our tests, it missed measured formation enthalpies by 0.03 eV per atom and volumes by 1% on average. Its competing phases and elements may have used any of our builds. Put on one zero, their energies agreed within 0.13 meV per atom in nine of ten, but about one magnetic run in fifty ended in another state."}, "notes": ["A learned potential took the relaxation's first steps, and DFT finished it. No distortion of lower symmetry was looked for, except any that an order of spins or orbitals brings, so the crystal may be unstable against one.", "The hull is built from a list of measured and predicted phases of these elements, in the same method. Most of those were relaxed by a learned potential and then loosely by DFT, which in a few left the potential's cell as it was.", "The energies of the metals with a U, and of O₂, F₂ and Cl₂, each have a shift that is fitted to measured formation enthalpies.", "A label such as Na1 counts that element's sites, in the structure's order.", "The formation energy is relative to bcc Na, Co's fitted energy and O₂'s fitted energy.", "Its gap is called direct or indirect in the zone of the magnetic cell, which is twice as large as the crystal's primitive cell and folds its bands.", "In our tests on oxides, the gap in r²SCAN with a U missed measured ones by 0.5 eV on average, and was about as often too wide as too narrow.", "r²SCAN+U can choose the wrong magnetic order, or give one to a crystal that really has none.", "With a U, an order of the d orbitals can distort a crystal far more than it really does."], "caution": "Some of these results are doubtful; see the notes after them.", "values": {"formation_energy_eV_per_atom": -1.368, "energy_above_hull_meV_per_atom": 0, "band_gap_eV": 1.33, "gap_is_direct": true, "least_direct_gap_eV": 1.33, "density_g_per_cm3": 4.59, "volume_Å3_per_atom": 10.54, "magnetic_order": "antiferromagnetic", "kind_of_order_is_decided_in_this_method": true, "net_moment_μB_per_formula_unit": 0.0, "dimensions_of_bonding": 3, "is_polar": false, "nearest_neighbours_Å": {"Co–O": 1.85, "Na–O": 2.27}, "neighbours": {"Na1, Na2 and Na4": "6 O at 2.30 to 2.52 Å [distorted NaO₆ trigonal prism]", "Na3": "6 O (2 at 2.27, 2 at 2.38 and 2 at 2.63 Å) [distorted NaO₆ trigonal prism]", "Co1 and Co2": "6 O at 1.85 to 1.92 Å [CoO₆ octahedron, angles 84 to 96°]", "Co3": "6 O at 1.88 to 1.92 Å [CoO₆ octahedron, angles 82 to 98°]", "O1 and O2": "3 Co at 1.92 Å and 3 Na at 2.52 to 2.63 Å", "O3 and O5": "3 Co at 1.87 to 1.92 Å and 2 Na at 2.38 to 2.40 Å", "O4 and O6": "3 Co at 1.85 to 1.91 Å and 1 Na at 2.27 to 2.30 Å"}, "shortest_distances_of_other_pairs_Å": {"Na–Co": 2.75, "Co–Co": 2.8, "Na–Na": 3.18}, "lowest_mixture_of_other_formulas": [{"formula": "NaCo2O4", "space_group": "Pmmn", "share_of_atoms": 0.56, "formation_energy_eV_per_atom": -1.334, "structure_is_from": "the Materials Project"}, {"formula": "Na2Co3O6", "space_group": "C2/m", "share_of_atoms": 0.44, "formation_energy_eV_per_atom": -1.41, "structure_is_from": "Alexandria"}], "energy_above_that_mixture_meV_per_atom": -1}, "structure": {"cell": {"a": 7.434, "c": 11.014}, "sites": [["Na", "1a", 0, 0, 0], ["Na", "1b", 0, 0, 0.5], ["Na", "3j", 0.0362, 0.4451, 0], ["Na", "3k", 0.4611, 0.4055, 0.5], ["Co", "2g", 0, 0, 0.2506], ["Co", "6l", 0.1426, 0.7151, 0.2488], ["Co", "6l", 0.4288, 0.1435, 0.2523], ["O", "2h", "1/3", "2/3", 0.1559], ["O", "2i", "2/3", "1/3", 0.3456], ["O", "6l", 0.0501, 0.2392, 0.1608], ["O", "6l", 0.0999, 0.4804, 0.3362], ["O", "6l", 0.2375, 0.1943, 0.3406], ["O", "6l", 0.4728, 0.3797, 0.1646]], "relaxed_in": "r²SCAN+U (U = 2.3 eV on Co)", "before_relaxation": {"source": "a calculated one from the Materials Project", "space_group": "P6_3/m", "cell": {"a": 7.502, "c": 11.136}, "sites": [["Na", "2a", 0, 0, 0.25], ["Na", "6h", 0.0424, 0.4525, 0.25], ["Co", "2b", 0, 0, 0], ["Co", "12i", 0.1434, 0.715, 0.0016], ["O", "4f", "1/3", "2/3", 0.0939], ["O", "12i", 0.0455, 0.2384, 0.0889], ["O", "12i", 0.0963, 0.4769, 0.584]]}}, "notes_on_the_results": {"notes": ["The crystal's relaxation began in space group P6_3/m with 50 atoms in the primitive cell, and didn't keep that symmetry.", "Through their 6 O, Na1 and Na2 each share faces with 2 Co, edges with 3 Na, and corners with 12 Co. Through their 6 O, Na3 and Na4 each share edges with 3 Na and 6 Co, and corners with 6 Co. Through its 6 O, Co1 shares faces with 2 Na, edges with 6 Co, and corners with 6 Na. Through their 6 O, Co2 and Co3 each share edges with 3 Na and 6 Co, and corners with 4 Na.", "Another structure of this formula, one from the Materials Project in space group P2_1/m, lies 3 meV per atom above the crystal, which counts as a tie, and has nearly the same volume.", "Occupations of the d shells' natural orbitals, out of 1 for each spin, with U = 2.3 eV on Co: Co1, 0.99 × 2, 0.98, 0.34 × 2 in both spins; Co3, 0.99 × 2, 0.98, 0.34, 0.33 in both spins; Co2, majority 1.00 × 3, 0.56, 0.55 and minority 0.99 × 2, 0.44, 0.38, 0.17.", "The electrons with a U may settle in several states, and this is the lowest that a search found in this cell. The orbitals with a U have less symmetry than the starting structure, and the atoms were free to follow."]}, "run_times": {"relaxation_and_ground_state": ["The learned potential PET-OMat, first guess at the structure, which DFT may not use (50 atoms): 10 s on 4 vCPUs (AMD EPYC).", "r²SCAN+U single point, 38 runs (spin-polarised): from 10 s (50 atoms, 18 k-points, light settings) to 16 min (100 atoms, 72 k-points) on 16 vCPUs, summing to 72 min.", "r²SCAN+U single point (50 atoms, 18 k-points, light settings): 24 s on 4 vCPUs (Intel Xeon).", "r²SCAN+U search for the lowest filling of the orbitals, 3 runs (spin-polarised, light settings): from 1.9 min (100 atoms, 4 k-points) to 39 min (50 atoms, 2×2×2 k-mesh) on 16 vCPUs, summing to 73 min.", "r²SCAN+U relaxation, 6 runs (spin-polarised): from 26 s (50 atoms, 18 k-points, 2 steps) to 32 min (100 atoms, 72 k-points, 5 steps) on 16 vCPUs, summing to 59 min.", "r²SCAN+U search for the lowest filling of the orbitals, with its SCF unconverged (50 atoms, 2×2×2 k-mesh, spin-polarised, light settings): 7.2 min on 4 vCPUs (Intel Xeon).", "r²SCAN+U single point (50 atoms, 18 k-points, spin-polarised): 5.8 min on 16 vCPUs (Intel Xeon).", "r²SCAN+U single point with band energies, 2 runs (100 atoms, 72 k-points, spin-polarised): 8.3 min (bands at 29 k-points) and 21 min (bands at 33 k-points) on 16 vCPUs.", "Together these used 64 vCPU-hours."]}}